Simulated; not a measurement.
{"formula": "ZrNbMn", "space_group": "I4mm", "property": "magnetic ordering temperature, exchange couplings and magnons", "method": {"name": "r²SCAN linear response, with a classical Monte Carlo", "program": "The DFT code and UppASD 6.0.2"}, "notes": ["The spins are turned slightly, with all the electrons free to relax, and the energy is mapped on E = −Σ J e·e over pairs of unit vectors, so a positive J favours parallel spins.", "The Curie–Weiss temperature is much rougher than an ordering temperature, and can have the wrong sign where couplings compete.", "A coupling's neighbours are the number of such pairs that an atom of its first site has, on average.", "The remaining notes are on the crystal's structure and ground state.", "r²SCAN can give a metal moments that are too large, or that the real one lacks, and can choose the wrong order.", "r²SCAN's large moments on Mn made several metals' volumes over 5% too large in our tests."], "caution": "The crystal's structure or ground state is in some doubt; see the notes after the results.", "values": {"curie_temperature_K": 868, "mean_field_temperature_K": 1120, "curie_weiss_temperature_K": 1120, "model_keeps_the_order": true, "magnon_bandwidth_meV": 384, "spin_wave_stiffness_meV_Å2": 867, "exchange_stiffness_pJ_per_m": 15, "mean_spins_with_what_they_induce_μB": {"Mn": 2.45}, "chief_couplings": [{"pair": "Mn–Mn", "distance_Å": 3.3, "neighbours": 4, "J_meV": 51.0}, {"pair": "Mn–Mn", "distance_Å": 5.63, "neighbours": 8, "J_meV": -2.4}, {"pair": "Mn–Mn", "distance_Å": 6.6, "neighbours": 4, "J_meV": 9.1}, {"pair": "Mn–Mn", "distance_Å": 7.31, "neighbours": 16, "J_meV": 2.8}, {"pair": "Mn–Mn", "distance_Å": 7.38, "neighbours": 8, "J_meV": 1.6}, {"pair": "Mn–Mn", "distance_Å": 8.67, "neighbours": 8, "J_meV": 1.9}]}, "structure": {"cell": {"a": 3.3, "c": 10.238}, "sites": [["Zr", "2a", 0, 0, 0], ["Nb", "2a", 0, 0, 0.3154], ["Mn", "2a", 0, 0, 0.6906]], "relaxed_in": "r²SCAN", "starting_structure": "a calculated one from the Alexandria database"}, "ground_state": {"method": "r²SCAN", "program": "dft", "energy_above_hull_meV_per_atom": 162, "magnetic_order": "ferrimagnetic", "kind_of_order_is_decided_in_this_method": false}, "notes_on_the_results": {"notes": ["In this calculation it is a metal. The moment on Nb (0.73 μB) counts as induced, and not as a spin. Induced moments are by Hirshfeld's partitioning.", "All of one atom's couplings add up to: Mn +290 meV. The model fades them out between 12 and 24 Å, and each sum is of the faded ones, though the chief couplings are given whole.", "In the model this order is stable against every small turn, so no spiral, canting or other order lies lower.", "The magnons are from linear spin-wave theory without anisotropy. Their stiffness is the geometric mean of three principal values that run from 500 to 1100 meV Å². The higher magnons would be broadened by the electrons' spin flips.", "The response is on a k-mesh of 1,728 points, with a smearing of 0.1 eV.", "A metal's distant couplings converge slowly. In our test on 142 metals of up to 16 atoms, by the force theorem, a k-mesh 1.5 times as fine, with the couplings faded out by 36 Å, changed the mean-field temperature by a median 1%. It changed those stiffnesses and magnon speeds that we would give as values by a median 3%, and one in ten by over 14%, and it reversed the order's stability against small turns in 9 of the metals.", "The remaining notes are on the crystal's structure and ground state.", "The magnetic order is undecided, since the lowest states are too close to rank with confidence."]}, "run_times": {"this_property": ["r²SCAN single point (3 atoms, 243 k-points, spin-polarised, light settings): 4 s on 4 vCPUs (AMD EPYC).", "r²SCAN single point with exchange couplings (3 atoms, 1,728 k-points, spin-polarised): 7.8 min on 4 vCPUs (Intel Xeon).", "UppASD, classical Heisenberg Monte Carlo temperature scan with the model's ground state and spin waves (1 spin and 518 couplings per cell, supercells of some thousands of spins): 3.4 min on 4 vCPUs (AMD EPYC).", "Together these used 45 vCPU-minutes."]}}